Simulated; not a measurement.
{"material": "amorphous Al₂SiO₅", "defect": "interstitial Li", "method": "These results are calculated by density functional theory, in the hybrid HSE06 unless a key names another functional. The film is modelled by 6 periodic cells, with no surface, which were chosen from 8 for a low energy, a wide gap and few dangling bonds. First the learned potential PET-MAD-S 1.6 quenched them from the melt at about 70 K/ps, with springs to keep hot anions from pairing. r²SCAN then aged each by keeping whichever of over 100 local disturbances lowered it, and r²SCAN+rVV10 relaxed it to zero stress. Plain r²SCAN then relaxed its atoms once more. Each site is a random hollow of a cell. The film only relaxes about the defect, and isn't melted or annealed with it, so an impurity that was there during growth may be bonded otherwise. The search can move the defect by a bond or more, and to another place at each charge. Our plane-wave PAW DFT code relaxed each charge at fixed volume and spin, first in r²SCAN (500 eV) from distorted starts and from the neighbouring charges' structures, and then in HSE06 (450 eV) from the best of those, at the k-point (¼, ¼, ¼), with Γ too for the band edges. Spin–orbit coupling and zero-point motion are left out. Charged cells have Kumagai and Oba's correction, and vertical levels that of Gake et al., both in our own code, with the film's dielectric constants from perturbation theory in r²SCAN, at Γ in one to three of its cells.", "known_error": "In our tests, mostly on vacancies, H and main-group guests in oxides and nitrides, a site's thermodynamic level in HSE06 moved by 0.05 eV in VASP at the same structures (root mean square), by 0.2 in a cell four times as large, and by 0.2 with 60% more starts, which moved a mean of six sites by 0.1. Most hardly moved, and a few by 1 eV or more. Those starts moved HSE06's vertical levels by 0.4 eV, and formation energies in both HSE06 and r²SCAN by 0.2, apart from two sites in Si₃N₄. Where we compared them, HSE06's gaps of such cells lay from about 1.5 eV under measured ones (SiO₂ and AlN) to about 1 over (Nb₂O₅), so whether a level near an edge is in a real film's gap isn't settled.", "check_against_measurements": "In HSE06, eleven vertical levels in amorphous oxides were 0.9 eV from measured absorption, photoemission and detrapping energies (root mean square), which misses our bar of 0.6, though an absorption also has the attraction that these leave out. The error in a change was 1.2 eV, against 2.1 for predicting none. HSE06's thermodynamic levels in two silicate glasses failed against redox potentials in melts: under 80% of pairs were in order, and changes were worse than predicting none. A melt compensates each charge and these cells don't, and the errors follow the defect's charge, by about 1 eV for each unit.", "warnings": ["Some of these results are doubtful; see the notes after them."], "definitions": "A level is the Fermi level at which two relaxed charges are equal in energy, whatever barrier lies between them. A vertical level keeps the atoms of its first charge, and has no attraction between electron and hole. Each method's edges are its own highest filled and lowest empty levels of the same cell with nothing added. They can be tail states, and they and the film's own traps can lie on the miscoordinated atoms that a fast quench leaves. U is the level at which a charge gains an electron less that at which it loses one. It is given only at sites where every carrier is on or beside the defect, and the spin on the Li changes in both steps with no bond between anions made or broken, so its mean needn't be the difference of the mean levels. A carrier counts as spread if under about half of it lies in a sphere of 15 atoms' volume. So small a cell can't hold a shallow, hydrogen-like state. A state with no unpaired electron is spin-restricted. Each method has its own state of each charge, which is the lowest that it found, except that one with a spread carrier has to be 0.7 eV lower to count, and one with a carrier trapped elsewhere 0.5 eV. Charges that weren't tried can be lower, as the film itself can trap further carriers. A bond is any contact within 0.45 Å of the covalent radii's sum that no third atom bridges at over 80°. Formation energies have the Fermi level at the method's own valence edge, and exchange atoms with bcc Li. They leave out what the glass itself gained, where undoing the defect shows a gain. If the Li held all the change, its formal valence would be the charge. An atom's spin or share is that in its Voronoi cell.", "charges_tried": ["+1", "0"], "site": "6 of 6", "place_angstrom": [2.4, 3.78, 2.31], "the_host_cells_atoms_by_number_of_bonds_in_r2scan": {"Al": {"4": 16, "5": 12}, "O": {"2": 30, "3": 40}, "Si": {"4": 14}}, "structure_before_relaxing_made_from_the_r2scan_host": {"lattice_angstrom": [[10.756, -0.027, -0.294], [-0.025, 11.6, -0.233], [-0.302, -0.238, 11.063]], "positions_angstrom": {"Al1": [3.7, 5.44, 9.63], "Al2": [6.23, 11.25, 5.33], "Al3": [1.6, 9.46, 2.93], "Al4": [10.2, 5.68, 7.86], "Al5": [1.47, 8.46, 7.43], "Al6": [0.37, 2.88, 9.09], "Al7": [8.28, 5.24, 5.98], "Al8": [6.31, 8.05, 1.37], "Al9": [2.16, 4.86, 0.36], "Al10": [10.16, 1.67, 4.22], "Al11": [3.55, 9.55, 9.63], "Al12": [0.6, 6.33, 2.18], "Al13": [4.52, 2.44, 5.74], "Al14": [3.62, 1.54, 2.77], "Al15": [4.08, 5.71, 5.46], "Al16": [8.96, 6.62, -0.29], "Al17": [0.92, 7.25, 9.82], "Al18": [1.61, 6.89, 4.69], "Al19": [8.89, 1.44, 1.36], "Al20": [6.4, 11.24, 2.11], "Al21": [2.3, 0.08, 4.79], "Al22": [10.54, 3.34, 0.12], "Al23": [7.59, 9.15, 4.2], "Al24": [10.59, 11.25, 8.12], "Al25": [3.98, 10.25, 1.8], "Al26": [8.38, 6.52, 2.61], "Al27": [1.57, 1.5, 6.78], "Al28": [7.94, 3.71, 8.82], "O29": [10.15, 5.16, 5.93], "O30": [2.06, 5.95, 10.19], "O31": [6.15, 1.55, 5.4], "O32": [7.86, 4.78, 10.47], "O33": [4.34, 1.95, 10.14], "O34": [0.55, 1.34, 8.21], "O35": [8.7, 1.38, 5.02], "O36": [0.85, 1.13, 5.23], "O37": [7.33, 5.46, 1.78], "O38": [0.73, 4.38, 8.18], "O39": [0.91, 10.24, 4.43], "O40": [10.05, 0.82, 2.66], "O41": [5.68, 9.67, 1.6], "O42": [4.01, 2.84, 1.74], "O43": [4.5, 1.97, 7.45], "O44": [2.85, 10.75, 3.15], "O45": [10.93, 9.98, 6.81], "O46": [7.53, 3.79, 5.47], "O47": [6.48, 8.93, 5.52], "O48": [2.91, 9.05, 6.61], "O49": [7.57, 0.45, 1.4], "O50": [0.72, 5.58, 3.87], "O51": [8.55, 4.98, 7.77], "O52": [9.98, 6.33, 9.64], "O53": [4.97, 8.73, 10.13], "O54": [4.62, 10.82, 5.7], "O55": [7.49, 8.03, 2.77], "O56": [8.89, 5.62, 3.96], "O57": [4.78, 0.3, 2.25], "O58": [3.07, 10.34, 0.15], "O59": [0.81, 10.67, 1.45], "O60": [1.17, 3.09, 10.63], "O61": [0.91, 8.56, 0.13], "O62": [3.37, 6.75, 4.04], "O63": [2.13, 3.08, 6.52], "O64": [3.39, 4.72, 8.12], "O65": [10.51, 1.47, 0.44], "O66": [7.72, 6.84, 6.01], "O67": [2.46, 0.01, 6.62], "O68": [9.64, 6.78, 1.37], "O69": [3.65, 4.31, 11.01], "O70": [7.4, 7.72, -0.21], "O71": [4.5, 4.09, 5.25], "O72": [9.25, 9.3, 4.67], "O73": [5.19, 6.23, 9.57], "O74": [7.98, 2.1, 7.43], "O75": [9.51, 3.05, 9.51], "O76": [3.52, 1.48, 4.55], "O77": [1.89, 1.41, 2.39], "O78": [8.84, 3.21, 1.08], "O79": [2.42, 6.11, 1.73], "O80": [3.88, 10.71, 8.41], "O81": [5.09, 6.79, 6.32], "O82": [6.61, 7.99, 8.13], "O83": [2.16, 8.56, 9.12], "O84": [0.73, 8.02, 5.75], "O85": [0.52, 7.11, 8.06], "O86": [2.28, 5.75, 6.07], "O87": [10.27, 3.33, 3.86], "O88": [9.01, 0.02, 8.82], "O89": [6.41, 0.77, 9.01], "O90": [6.9, 10.75, 3.74], "O91": [5.02, 6.96, 1.79], "O92": [0.49, 4.81, 1.18], "O93": [7.39, 11.21, 6.59], "O94": [6.25, 3.36, 8.94], "O95": [0.96, 7.85, 3.17], "O96": [6.31, 3.35, 0.64], "O97": [0.62, 10.74, 9.84], "O98": [3.12, 8.65, 2.15], "Si99": [3.58, 10.49, 6.85], "Si100": [-0.05, 9.46, 5.51], "Si101": [6.43, 7.64, 6.51], "Si102": [3.56, 7.09, 2.4], "Si103": [1.43, 10.06, -0.04], "Si104": [7.59, 4.28, 0.76], "Si105": [5.33, 2.02, 8.82], "Si106": [2.13, 4.52, 7.2], "Si107": [0.58, 0.71, 1.92], "Si108": [10.25, 4.82, 4.34], "Si109": [7.6, 2.24, 5.79], "Si110": [7.7, 0.53, 8.07], "Si111": [5.96, 7.61, 9.55], "Si112": [4.73, 3.16, 0.37], "Li113": [2.4, 3.78, 2.31]}}, "gap_in_hse06_ev": 5.57, "gap_in_r2scan_ev": 4.43, "levels": [{"charges": "+1/0", "above_valence_edge_in_hse06_ev": 5.51, "below_conduction_edge_in_hse06_ev": 0.06, "above_valence_edge_in_r2scan_ev": 4.57, "notes_on_hse06": ["Here a carrier lies mainly on the film's atoms beyond the defect's first neighbours at charge 0, in a trap that the film has anyway or that the defect made."]}], "states_in_hse06": [{"charge": "+1", "unpaired_electrons": 0, "lowest_of_the_charges_tried_at_fermi_levels": "below 5.51 eV", "formation_energy_in_r2scan_ev": -4.28, "correction_included_in_hse06_ev": 0.33, "bonds_of_the_added_Li": "O at 1.90, O at 2.01 Å", "other_minima": [{"uncorrected_energy_over_this_in_hse06_ev": 0.13, "unpaired_electrons": 0}], "unpaired_electrons_tried_in_either_method": [0], "starts": {"HSE06": 2, "r²SCAN": 10}, "largest_force_ev_per_angstrom": 0.014, "relaxed_positions_of_atoms_that_moved_over_0.15_angstrom": {"O42": [4.25, 2.88, 1.94], "O63": [2.29, 3.04, 6.52], "O71": [4.52, 4.09, 5.03], "O77": [1.94, 1.5, 2.17], "Li113": [5.27, 3.96, 3.29]}}, {"charge": "0", "unpaired_electrons": 1, "carriers": "some trapped elsewhere in the film", "lowest_of_the_charges_tried_at_fermi_levels": "above 5.51 eV", "formation_energy_in_r2scan_ev": 0.29, "bonds_of_the_added_Li": "O at 1.93, O at 1.93, O at 2.19, O at 2.22 Å", "atoms_with_most_spin": [{"atom": "Si107", "spin": 0.49, "from_the_added_atom_angstrom": 3.2, "bonds": "O at 1.64, O at 1.71, O at 1.77, O at 1.85 Å"}, {"atom": "O59", "spin": 0.13, "from_the_added_atom_angstrom": 4.9, "bonds": "Si at 1.70, Si at 1.85, Al at 1.89 Å"}], "other_minima": [{"uncorrected_energy_over_this_in_hse06_ev": 0.13, "unpaired_electrons": 1, "carriers": "some spread over the cell"}], "unpaired_electrons_tried_in_either_method": [1], "starts": {"HSE06": 3, "r²SCAN": 22}, "largest_force_ev_per_angstrom": 0.038, "relaxed_positions_of_atoms_that_moved_over_0.15_angstrom": {"O35": [8.68, 1.49, 4.87], "O44": [2.75, 10.96, 3.02], "O59": [0.71, 10.52, 1.56], "O77": [1.73, 1.74, 2.63], "O87": [10.47, 3.33, 3.86], "O92": [0.58, 4.7, 1.37], "O97": [0.56, 10.59, 9.84], "O98": [3.15, 8.72, 2.32], "Si107": [0.76, 0.77, 1.74], "Li113": [1.31, 3.57, 3.09]}}], "notes_on_the_results": {"warnings": ["HSE06 often shares a hole between two O in silica, as at five of our six sites of Al there, where spin resonance finds it on one."]}}